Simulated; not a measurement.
{"formula": "YAlO3", "space_group": "Pnma", "property": "relaxed structure and ground state", "method": {"name": "BLYP", "program": "dft", "in_general": "The crystal is relaxed with density functional theory in a plane-wave PAW code, using BLYP, a GGA functional, with spin. DFT starts from a learned potential's guess (PET-MAD or PET-OMat) where that lies near the starting structure, and from the starting structure too where the guess goes far. A few collinear magnetic orders are tried wherever a moment survives, and the relaxation keeps the starting symmetry unless such an order lowers it. All this is at 0 K, for perfectly ordered crystals, without zero-point energy, spin–orbit coupling, a Hubbard U or long-range dispersion forces."}, "values": {"volume_Å3_per_atom": 10.71, "density_g_per_cm3": 5.08, "formation_energy_eV_per_atom": -3.456, "band_gap_eV": 5.67, "least_direct_gap_eV": 5.71, "magnetic_order": "none"}, "structure": {"cell": {"a": 5.436, "b": 7.497, "c": 5.254}, "sites": [["Y", "4c", 0.0565, 0.25, 0.4869], ["Al", "4a", 0, 0, 0], ["O", "4c", 0.4743, 0.25, 0.589], ["O", "8d", 0.2044, 0.5468, 0.7045]], "relaxed_in": "BLYP", "starting_structure": "a calculated one from the Materials Project", "before_relaxation": {"space_group": "Pnma", "cell": {"a": 5.317, "b": 7.372, "c": 5.176}, "sites": [["Y", "4c", 0.0523, 0.25, 0.4881], ["Al", "4a", 0, 0, 0], ["O", "4c", 0.4787, 0.25, 0.5832], ["O", "8d", 0.2066, 0.5439, 0.7063]]}}, "notes_on_the_results": {"notes": ["Relaxed YAlO₃: space group Pnma, 20 atoms in the primitive cell, 10.71 Å³ per atom, 5.08 g/cm³", "Neighbours: Y has 8 O at 2.27 to 2.63 Å [1 more O at 3.06 Å]. Al has 6 O (4 at 1.94 and 2 at 1.96 Å) [AlO₆ octahedron]. O1 has 2 Al at 1.94 Å (151° apart) and 2 Y at 2.27 and 2.33 Å. O2 has 2 Al at 1.94 and 1.96 Å (151° apart) and 3 Y (1 at 2.31, 1 at 2.49 and 1 at 2.63 Å). The shortest Y–Al distance is 3.05 Å, Y–Y 3.69 Å and Al–Al 3.75 Å.", "Formation energy: −3.456 eV per atom, from hcp Y (space group P6_3/mmc), fcc Al (space group Fm-3m) and O₂ molecules.", "Magnetism: no moments survive from a start with parallel spins.", "Band gap (BLYP): 5.67 eV, indirect, from Γ to a point near k = (0, 0, 0.2). At their nearest, the two edges' k-points lie 0.24 Å⁻¹ apart. The least direct gap is 5.71 eV, at Γ. Here k is in the reciprocal axes of the conventional cell."]}, "run_times": {"this_calculation": ["BLYP single point, 2 runs (20 atoms): 6 s (54 k-points, spin-polarised) and 12 s (200 k-points) on 4 vCPUs.", "BLYP relaxation (20 atoms, 54 k-points, 6 steps): 10 s on 4 vCPUs (Intel Xeon).", "BLYP single point with band energies, 2 runs (20 atoms, 54 k-points): 6 s (bands at 11 k-points) and 13 s (bands at 73 k-points) on 4 vCPUs.", "Together these used 3.1 vCPU-minutes."]}}